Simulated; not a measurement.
{"formula": "K2LiPuBr6", "space_group": "P2_1/c", "property": "refractive index and optical absorption", "method": {"name": "r²SCAN+rVV10 by independent particles, moved to HSE06's gap, without excitons, local fields, phonons or spin–orbit coupling", "program": "dft", "known_error": "We have no test on magnets, and in our tests on 54 other crystals with direct gaps over 1.2 eV, it missed the refractive index measured below the gap by 3% on average."}, "notes": ["Spin–orbit coupling, which is left out, splits a partly filled f shell, and may change the gap and this spectrum markedly.", "The onsets share the error of HSE06's gap. We have no test on such magnets, and in our tests on four magnetic dioxides of actinides HSE06 missed the measured gap by 0.3 eV on average.", "Coordinates of k are in the reciprocal axes of the conventional cell.", "The remaining notes are on the crystal's structure and ground state.", "A partly filled 5f shell has several states in r²SCAN, and a calculation can end in one that is up to 0.1 eV per atom above the lowest, with another gap and another ranking of the magnetic orders.", "r²SCAN puts the filled 5f levels of plutonium too high and the empty ones too low, so the real gap may be much wider than r²SCAN's, as it was by 1.5 to 2 eV in our tests of three dioxides.", "With spin–orbit coupling a gap in r²SCAN+rVV10 is usually too narrow, so it needn't be nearer the real one than the gap without.", "r²SCAN+rVV10 can choose the wrong magnetic order, or give one to a crystal that really has none."], "caution": "Some of these results are doubtful; see the notes after them.", "values": {"refractive_index_at_long_wavelengths": 1.72, "electronic_permittivity": 2.96, "refractive_index_at_589_nm": 1.74, "birefringence_at_long_wavelengths": 0.009, "birefringence_at_589_nm": 0.01, "abbe_number": 42, "onset_of_direct_absorption_at_1_per_μm_eV": 3.79, "onset_above_band_gap_eV": 0.36, "onset_of_direct_absorption_at_10_per_μm_eV": 5.89, "direct_absorption_at_589_nm_per_μm": 0, "efficiency_of_an_ideal_solar_cell_0.5_μm_thick_by_direct_absorption_percent": 0.3}, "structure": {"cell": {"a": 7.352, "b": 7.883, "c": 12.931, "beta": 123.98}, "sites": [["K", "4e", 0.2176, 0.0827, 0.7479], ["Li", "2a", 0, 0, 0], ["Pu", "2d", 0.5, 0, 0.5], ["Br", "4e", 0.1319, 0.1979, 0.4486], ["Br", "4e", 0.2606, 0.691, 0.4517], ["Br", "4e", 0.3411, 0.021, 0.2409]], "relaxed_in": "r²SCAN+rVV10", "starting_structure": "a calculated one from the Alexandria database"}, "ground_state": {"method": "r²SCAN+rVV10", "program": "dft", "energy_above_hull_meV_per_atom": 32, "magnetic_order": "ferromagnetic", "kind_of_order_is_decided_in_this_method": false}, "notes_on_the_results": {"notes": ["Every transition is moved up by 2.37 eV, which makes the least direct gap 3.46 eV, as in HSE06. The band gap in HSE06 is 3.44 eV, and without phonons nothing is absorbed between the two.", "The transition across r²SCAN+rVV10's least direct gap, at the zone-boundary point k = (0.5, 0.5, −0.5), is forbidden or nearly so: its Kane energy 2|p|²/m is under 0.01 eV. No transition at that point up to 3.0 eV higher has a mean Kane energy of 1 eV.", "Direct absorption that is under 1 per μm, but can still matter in a thick piece, begins at the least direct gap of 3.46 eV.", "Some polarisation reaches 1 per μm at 3.77 eV, but from 4.09 to 5.30 eV none does, and only at 5.41 eV do they all. The first polarisation lies along b and the last at 11° from a, 90° apart. In between, the strongest absorption falls back to 0.00 per μm, at 4.58 eV.", "Up to 10 eV, the mean ε₂, smoothed by 0.1 eV, has peaks of 1.2 at 6.0 eV, 3.1 at 8.1 eV and 3.5 at 8.7 eV.", "The shift exceeds the gap that it corrects, so the strength of the absorption near the edge is uncertain. Where that absorption is strong, the index is uncertain too, even at long wavelengths. In a magnet one shift for all transitions is crude, and those within an ion's own shell, which colour many such crystals, are missing. With Pu, spin–orbit coupling could lower the edge by anything from almost nothing to about 1.2 eV, and no value from this spectrum is corrected for that. If p, d or f levels of Pu form a band edge, spin–orbit coupling mixes them, which can brighten a weak or forbidden transition, though not one that parity forbids, and can shrink the spread between polarisations. r²SCAN+rVV10 misplaces the f levels of Pu, so the transitions from or to them are unreliable.", "A weaker band lies below the main absorption, and the onset at 1 per μm may be either's.", "The remaining notes are on the crystal's structure and ground state.", "The ground state's moments on plutonium are the spins alone, without the orbital moments that spin–orbit coupling brings. The real moments on plutonium, and their order, may be quite different, or they may vanish.", "The magnetic order is undecided, since the lowest states are too close to rank with confidence. The spins lie 7.4 Å or more apart and hardly couple, so they would be paramagnetic at all but the lowest temperatures."]}, "run_times": {"this_property": ["HSE06 single point with band energies (20 atoms, 12 k-points, bands at 7 k-points, spin-polarised): 56 min on 16 vCPUs (Intel Xeon).", "HSE06 single point with band energies (20 atoms, 12 k-points, bands at 7 k-points, spin-polarised): 8.4 min on 32 vCPUs (Intel Xeon).", "PBEsol+U single point, 2 runs (20 atoms, 4 k-points, spin-polarised): 18 s to 3.1 min each on 4 vCPUs (Intel Xeon).", "PBEsol+U search for the lowest filling of the orbitals (20 atoms, 4 k-points, spin-polarised, light settings): 5.4 min on 4 vCPUs (Intel Xeon).", "r²SCAN+rVV10 single point with independent-particle optics (20 atoms, 64 k-points, 132 empty bands, k·p interpolation between the k-points, spin-polarised): 31 min on 32 vCPUs (Intel Xeon).", "r²SCAN+rVV10 single point with independent-particle optics (20 atoms, 64 k-points, 1 k-point for the optics, 56 empty bands, spin-polarised): 5.3 min on 16 vCPUs (AMD EPYC).", "Together these used 38 vCPU-hours."]}}